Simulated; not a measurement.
{"formula": "La2GeSe", "space_group": "Pmmn", "property": "Bader charges", "method": {"name": "r²SCAN+rVV10, with Bader's analysis of the density", "program": "our DFT code", "known_error": "In our tests on over 100 crystals, our DFT code's and VASP's mean charges of an element differed by 0.01 e in the median, and by about 0.3 e at most, in perchlorates, where our DFT code's match a calculation with all the electrons."}, "notes": ["Sites are numbered by element in the order of the structure's list, and are given only where an element's atoms differ by 0.05 e or more.", "A Bader charge is not an oxidation state: in a salt it's usually smaller, and in an alloy it also counts how the atoms share the space.", "Our own script averages the atoms' charges, and gives any maximum of the density on a bond between two like atoms of a non-metal or metalloid to those atoms.", "Electrons between the atoms, as in an electride, count as an atom's unless the density has a maximum there."], "caution": "The crystal's structure or ground state is in some doubt; see the notes after the results.", "structure": {"origin_choice": 2, "cell": {"a": 4.384, "b": 6.159, "c": 8.783}, "sites": [["La", "2a", 0.25, 0.25, 0.1189], ["La", "2a", 0.25, 0.25, 0.6325], ["Ge", "2b", 0.25, 0.75, 0.1318], ["Se", "2b", 0.25, 0.75, 0.6219]], "relaxed_in": "r²SCAN+rVV10", "starting_structure": "a calculated one from the Alexandria database"}, "values": {"mean_charges_e": {"La": 1.59, "Ge": -1.8, "Se": -1.38}, "charges_of_unlike_sites_e": {"La1": 1.57, "La2": 1.62}, "mean_basin_volumes_Å3": {"La": 23.8, "Ge": 36.7, "Se": 34.3}}, "ground_state": {"method": "r²SCAN+rVV10", "program": "our DFT code", "energy_above_hull_meV_per_atom": 11, "magnetic_order": "none"}, "notes_on_the_results": {"notes": ["The remaining notes are on the crystal's structure and ground state.", "Another structure of this formula, one from Alexandria in space group C2/c, lies 10 meV per atom below the crystal.", "The ground state's bands, in r²SCAN+rVV10, touch or overlap only slightly, and that functional can close a real gap."]}, "run_times": {"this_property": ["Our DFT code, r²SCAN+rVV10 single point with Bader charges (8 atoms, 360 k-points): 40 s on 4 vCPUs (AMD EPYC)."]}}